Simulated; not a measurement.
{"formula": "Al8SbAs7", "space_group": "F-43m", "property": "point defect", "of": {"defect": "Tb on Al's site", "site": ["Al", "16e", 0.6246, 0.6246, 0.6246]}, "method": {"name": "HSE06 supercell at one k-point, with the atoms relaxed from where r²SCAN left them after a search in PBEsol, and corrected for its size, with r²SCAN's changes of energy in a larger supercell of 128 atoms, with the 4f electrons of Tb held in the core, as many as Tb³⁺ has", "program": "VASP 6.6.1, with our DFT code for the band gap and the permittivities, and pydefect 0.10.1 for the correction", "known_error": "This sort of defect wasn't checked systematically, but donors' levels deeper than 0.1 eV were 0.3 eV from measured ones on average, and anion vacancies' 0.5 eV; any level at which the 4f shell of Tb gains or loses an electron is missing, and so is any charge that needs one; those tests had no larger supercell and no relaxation in the hybrid."}, "notes": ["The 4f electrons of Tb are held in the core, so any band edge, level or trapping that they would bring is left out.", "An electron that might trap itself beside it wasn't sought. Only the nearest neighbours are listed, so longer bonds may be left out. An element's sites are numbered in the order in which the structure lists them.", "The remaining notes are on the crystal's structure and ground state.", "The gap in r²SCAN is typically 20 to 30% too narrow, by our tests.", "With spin–orbit coupling a gap in r²SCAN is usually too narrow, so it needn't be nearer the real one than the gap without."], "structure": {"cell": {"a": 11.485}, "sites": [["Al", "16e", 0.13, 0.13, 0.13], ["Al", "16e", 0.6246, 0.6246, 0.6246], ["Sb", "4a", 0, 0, 0], ["As", "4b", 0.5, 0.5, 0.5], ["As", "24g", 0.5004, 0.25, 0.25]], "relaxed_in": "r²SCAN", "starting_structure": "an ordered model of a disordered alloy, made by putting other elements into a structure from the Materials Project or the Crystallography Open Database and relaxing it with the learned potential PET-OMat"}, "values": {"host_band_gap_eV": 1.69, "stable_charges": [0], "transition_levels": []}, "ground_state": {"method": "r²SCAN", "program": "our DFT code", "energy_above_hull_meV_per_atom": 20, "magnetic_order": "none"}, "notes_on_the_results": {"notes": ["Charges from +2 to −2 were calculated, in a supercell of 64 atoms whose images lie 11.5 Å apart. There, at one mean-value k-point, away from Γ, VASP relaxed 34 defect structures with PBEsol, and then, with r²SCAN, the best at each charge that the defect held. A relaxation stops, often at its first step in the second functional, once it is predicted to gain under 4 meV more in the first or 8 meV in the second, and that gain is counted. One that runs out of steps may have up to 50 meV left. The size correction (after Kumagai and Oba) uses a static permittivity of 10.5. Each of two sites of Al had its own search through the charges. The numbers here are for the site Al2, on which the defect costs least in r²SCAN, to within 0.1 eV, in mid-gap.", "VASP then relaxed the perfect cell and one of the defect's structures in HSE06, on the same lattice. The perfect cell's atoms moved by up to 0.01 Å, which gained 0.01 eV, and the defect's structures were given the same moves beforehand. The valence-band top is the perfect cell's highest level, moved by r²SCAN's step from its k-point to the true top. The gap of 1.69 eV is HSE06's by our DFT code on r²SCAN's structure, plus the 0.04 eV by which relaxing widened it at the cell's k-point. These values leave out spin–orbit coupling, which narrows the ground state's gap by 0.12 eV.", "With r²SCAN, VASP also relaxed the states that are stable or nearly so in a larger supercell, of 128 atoms whose images lie 16.2 Å apart, and corrected them likewise. That changed their energies by 0.00 eV at 0. HSE06 wasn't run in that cell, and its energies at those charges are given the same changes.", "The defect is neutral at every Fermi level, with no level found in the gap. No positive state was found to be stable in the gap. No negative state was found to be stable in the gap.", "Counting from the valence-band top, the study from r²SCAN's energies, in HSE06's gap of 1.65 eV on r²SCAN's structure, has no level in the gap.", "At a charge of 0, it has 4 As at 2.73 to 2.76 Å, where Al had 4 As at 2.48 Å.", "The defect's own relaxation in HSE06 gained 0.00 eV at 0.", "The levels on the other site are only for information, and are from r²SCAN's energies in the first supercell, counted from HSE06's valence-band top. On Al1 it costs 0.49 eV more in mid-gap, and has no level in the gap."]}, "run_times": {"this_property": ["Our DFT code, r²SCAN single point (16 atoms, 3×3×3 k-mesh): 7 s on 4 vCPUs (AMD EPYC).", "Our DFT code, HSE06 single point (16 atoms, 4×4×4 k-mesh): 30 s on 16 vCPUs (AMD EPYC).", "Our DFT code, r²SCAN single point with band energies (16 atoms, 4×4×4 k-mesh, bands at 4 k-points): 11 s on 4 vCPUs (AMD EPYC).", "Our DFT code, r²SCAN DFPT Γ-point phonons, permittivity and Born charges with their ground state (16 atoms, 4×4×4 k-mesh, 4×4×4 k-mesh for the density and further k-points of its own for the field's response): 36 s on 16 vCPUs (AMD EPYC).", "pydefect, finite-size charge corrections, 37 runs: 2 to 3 s each on 4 vCPUs (Intel Xeon), summing to 81 s.", "Its runs, timed or not, include those on the perfect crystal, and the semilocal search for the defect's structures."]}}